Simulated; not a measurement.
{"formula": "ZnFe2O4", "space_group": "Fd-3m", "property": "the electronic and static permittivities, Born charges and optical vibrations at Γ", "method": {"name": "the dielectric response, starting from the crystal as relaxed in HSE06", "program": "our DFT code", "run_in": "HSE06", "as_run": ["Our DFT code calculated the response to a field and the vibrations at Γ by perturbation theory in HSE06, for the relaxed crystal, in its magnetic order. The force constants come from a coarser k-mesh than usual, on which soft polar vibrations come out too soft."], "by_quantity": ["birefringence: HSE06, of the electrons alone, at long wavelengths; in size", "refractive index: HSE06, of the electrons alone, at long wavelengths"], "in_general": "Perturbation theory gives the electronic permittivity and, except in most magnets, the Born charges. Where it can't take the ground state's functional, another stands in. Harmonic vibrations give the ions' part. Against measurements, r²SCAN's electronic permittivity was typically 5% off (HSE06's 2%), at worst 31% high or 66% low, and the top frequency 3%. Across 120 crystals, r²SCAN's static permittivity was typically 4% off below 20, and 21% above. Our DFT code gives the electrons' response and force constants. A repeat uses VASP. Our own scripts take slopes where runs give only forces or Berry phases, impose symmetry and sum rules, find the modes, and apply Gonze and Lee's formulas."}, "notes": ["Our DFT code calculated the response to a field and the vibrations at Γ by perturbation theory in HSE06, for the relaxed crystal, in its magnetic order. The force constants come from a coarser k-mesh than usual, on which soft polar vibrations come out too soft."], "structure": {"origin_choice": 2, "cell": {"a": 8.445}, "sites": [["Zn", "8a", 0.125, 0.125, 0.125], ["Fe", "16d", 0.5, 0.5, 0.5], ["O", "32e", 0.2604, 0.2604, 0.2604]], "relaxed_in": "HSE06", "starting_structure": "a measured one from the Crystallography Open Database"}, "values": {"electronic_permittivity": 4.66, "static_permittivity": 16.3, "refractive_index": 2.159, "birefringence": 0, "lowest_optical_vibration_at_Γ_in_cm⁻¹": 125, "highest_vibration_at_Γ_without_the_longitudinal_shift_in_cm⁻¹": 679, "highest_vibration_at_Γ_with_the_longitudinal_shift_in_cm⁻¹": 679}, "notes_on_the_results": {"notes": ["Electronic permittivity ε∞, with the ions held: 4.66. Well below the gap and above the vibrations, the mean gives a refractive index of 2.159.", "Born charges in e, as means over directions: Zn +2.45, Fe +3.43 (principal values +2.74, +2.74 and +4.81), O −2.33.", "Static permittivity, with the ions free and the cell held: 16.3. Of the 11.7 that the ions add to the mean, 9.55 comes from the vibration at 303 cm⁻¹ (kinetic energy 48% O, 42% Fe and 10% Zn) and 1.44 from that at 360 cm⁻¹ (58% Fe and 34% O). The polar vibrations' mean frequency, weighted by what each adds and taken over inverse squares, is 315 cm⁻¹.", "Optical vibrations at Γ, without the longitudinal shift, in cm⁻¹: 125 (×3), 171* (×3), 179 (×3), 213 (×2), 303* (×3), 330 (×3), 354 (×2), 360* (×3), 364 (×3), 430, 455 (×3), 490 (×2), 527* (×3), 587 (×3), 648, 679. Those marked * are infrared-active. The lowest one's kinetic energy is 93% Fe, and the highest one's 100% O. With the field that a long polar wave brings, the polar vibrations reach 644 cm⁻¹ at most, so the highest frequency is still the 679 of one that isn't polar."]}, "run_times": {"this_calculation": ["Our DFT code, HSE06 DFPT Γ-point phonons with their ground state (14 atoms, 3×3×3 k-mesh, spin-polarised): 5.6 min on 16 vCPUs (Intel Xeon).", "Our DFT code, HSE06 single point (14 atoms, 3×3×3 k-mesh, spin-polarised): 58 s on 16 vCPUs (Intel Xeon).", "Our DFT code, HSE06 DFPT permittivity and Born charges with their ground state (14 atoms, 3×3×3 k-mesh, 6×6×6 k-mesh for the field's response in a reduced basis, 2×2×2 k-mesh for the exact exchange in that response, spin-polarised): 5.2 min on 16 vCPUs (AMD EPYC).", "Together these used 3.1 vCPU-hours."]}}